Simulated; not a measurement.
{"formula": "VF2", "space_group": "P4_2/mnm", "property": "lattice thermal conductivity", "of": {"temperature_K": 300}, "method": {"name": "the phonons' Boltzmann equation with three-phonon, four-phonon and isotope scattering but none by spins, and wave-like tunnelling between branches, on forces from r²SCAN+U", "program": "The DFT code, phono3py 4.13 and FourPhonon 1.3, with our own scripts for the force constants", "known_error": "In our test of r²SCAN near 300 K on 44 crystals that are bonded in three dimensions, it lay typically 13% above single crystals' measured values and 50% above polycrystals', and one in ten was off by a factor of 2. None of those was a metal or a magnet, or held hydrogen."}, "notes": ["The conductivity is a mean over directions, for the perfect lattice as it is at 0 K, whether or not that survives to this temperature.", "The force constants were fitted to the forces in 54 randomly displaced supercells, with Born charges found by perturbation theory with PBEsol+U, on the crystal as relaxed in that, with a U of 2.4 eV on V.", "The strongest bonds set the cubic forces' share, which says little of a loosely held atom.", "The carriers' medians are weighted by the heat that each mode carries, and that of the free path needn't be the product of the other two. These medians follow whichever modes still carry the heat, so more scattering can raise them.", "Branches are counted from the lowest at each wavevector.", "The phonons' mesh has 2,057 wavevectors, and a listed mode's share of the heat is that of all its equivalent wavevectors together. The modes nearest Γ also stand for the longer waves that the mesh misses, so their shares, and those of the lowest frequencies, depend on the mesh.", "Tunnelling between branches is in the conductivity, and is left out of the shares of the heat and of the medians.", "The grains' walls are taken to scatter every phonon. The values by axis within one grain have the bulk crystal's tunnelling.", "The heat capacity and the diffusivity too are the vibrations' alone.", "Wavevectors q are in the reciprocal axes of the conventional cell.", "The remaining notes are on the crystal's structure and ground state.", "In our tests on five chlorides and bromides, the gap in r²SCAN with a U was up to 1.5 eV too narrow. We have tested no fluoride, whose gap may be several eV too narrow.", "r²SCAN+U can choose the wrong magnetic order, or give one to a crystal that really has none."], "structure": {"cell": {"a": 4.825, "c": 3.224}, "sites": [["V", "2a", 0, 0, 0], ["F", "4f", 0.3043, 0.3043, 0]], "relaxed_in": "r²SCAN+U (U = 1 eV on V)", "starting_structure": "a measured one from the Crystallography Open Database"}, "values": {"conductivity_W_per_m_K": 14, "conductivity_by_axis_W_per_m_K": {"a": 11, "b": 11, "c": 19}, "isotopically_pure_conductivity_W_per_m_K": 14, "conductivity_in_100_nm_grains_W_per_m_K": 10, "conductivity_by_axis_within_one_100_nm_grain_W_per_m_K": {"a": 8.3, "b": 8.3, "c": 14}, "frequency_below_which_heat_is_carried_in_100_nm_grains_cm-1": {"50%": 118, "90%": 228}, "percent_of_heat_by_the_lowest_three_branches_in_100_nm_grains": 51, "lattice_thermal_diffusivity_mm2_per_s": 5.0, "isochoric_heat_capacity_MJ_per_m3_K": 2.77, "heat_carriers": {"median_free_path_nm": 22, "median_speed_km_per_s": 2.9, "median_lifetime_ps": 6.7, "percent_of_heat_capacity_that_carries_half_the_heat": 3.9}, "frequency_below_which_heat_is_carried_cm-1": {"50%": 99, "90%": 211}, "percent_of_heat_by_frequency_cm-1": {"0 to 50": 20, "50 to 100": 31, "100 to 150": 24, "150 to 200": 14, "200 to 250": 5, "250 to 300": 3, "over 300": 3}, "percent_of_heat_by_branch": {"1": 30, "2": 20, "3": 8, "4": 17, "5": 6, "6": 3, "7 to 18": 15}, "modes_that_carry_the_most_heat": [{"branch": 1, "at": "q = (1/11, 0, 0)", "equivalent_wavevectors": 4, "frequency_cm-1": 17, "speed_km_per_s": 2.8, "lifetime_ps": 160, "percent_of_heat": 1.8}, {"branch": 1, "at": "q = (1/11, 0, 1/17)", "equivalent_wavevectors": 8, "frequency_cm-1": 23, "speed_km_per_s": 2.6, "lifetime_ps": 86, "percent_of_heat": 1.5}, {"branch": 3, "at": "q = (1/11, 0, 0)", "equivalent_wavevectors": 4, "frequency_cm-1": 34, "speed_km_per_s": 5.4, "lifetime_ps": 30, "percent_of_heat": 1.3}, {"branch": 1, "at": "q = (2/11, 1/11, 0)", "equivalent_wavevectors": 8, "frequency_cm-1": 39, "speed_km_per_s": 5.6, "lifetime_ps": 20, "percent_of_heat": 1.2}, {"branch": 2, "at": "q = (1/11, 0, 1/17)", "equivalent_wavevectors": 8, "frequency_cm-1": 35, "speed_km_per_s": 4.4, "lifetime_ps": 25, "percent_of_heat": 1.2}, {"branch": 3, "at": "q = (1/11, 0, 1/17)", "equivalent_wavevectors": 8, "frequency_cm-1": 53, "speed_km_per_s": 6.1, "lifetime_ps": 13, "percent_of_heat": 1.2}, {"branch": 2, "at": "q = (1/11, 0, 0)", "equivalent_wavevectors": 4, "frequency_cm-1": 31, "speed_km_per_s": 4.9, "lifetime_ps": 31, "percent_of_heat": 1.1}, {"branch": 1, "at": "q = (2/11, 1/11, 1/17)", "equivalent_wavevectors": 16, "frequency_cm-1": 37, "speed_km_per_s": 3.1, "lifetime_ps": 29, "percent_of_heat": 1.0}], "heat_capacity_weighted_anharmonic_linewidth_percent_of_frequency": 1.5, "cubic_forces_at_classical_thermal_displacements_percent_of_harmonic": 21, "four_phonon_percent_of_heat_carrying_phonons_scattering": 13, "tunnelling_percent_of_conductivity": 2}, "ground_state": {"method": "r²SCAN+U", "program": "dft", "energy_above_hull_meV_per_atom": 0, "magnetic_order": "antiferromagnetic"}, "notes_on_the_results": {"notes": ["The forces are those of the antiferromagnetic state that was calculated, at 0 K. Its spins then have less symmetry than the crystal, so the fit averages the force constants over their domains, and misses the harmonic forces by 1.9%. Heat that the spins carry is left out, and so is their scattering of phonons. That scattering would lower the lattice's part, above all where the spins are disordered. In our test at 300 K, MnF₂, MnO and MnTe, and NiO and Fe₂O₃ with a U, came out at 0.7 to 1.4 times their measured conductivities, but Cr₂O₃ at 3.4 times.", "The conductivity would be 18% higher without four-phonon scattering, and 3% lower in the relaxation-time approximation.", "Our own correction for the longest sound waves, which phono3py's mesh samples poorly, gives 6% of the conductivity.", "By the fitted force constants, the lowest optical mode at Γ is 49 cm⁻¹, moving the atoms mostly perpendicular to c, with 100% of its kinetic energy on F; and the lowest mode of the waves that double the cell, at M, is 88 cm⁻¹, moving the atoms mostly perpendicular to c, with 69% of its kinetic energy on V and 31% on F.", "A separate calculation of its harmonic spectrum, by frozen waves, found no imaginary mode at its own wavevectors."]}, "run_times": {"this_property": ["Drawing of randomly displaced supercells: 1 s on 4 vCPUs (AMD EPYC).", "r²SCAN+U single point, 52 runs (spin-polarised): from 13 s (48 atoms, 6 k-points) to 33 s (36 atoms, 12 k-points) on 16 vCPUs, summing to 19 min.", "r²SCAN+U single point, 6 runs (spin-polarised): from 27 s (36 atoms, 2×2×2 k-mesh) to 30 s (48 atoms, 4 k-points) on 4 vCPUs (AMD EPYC), summing to 2.8 min.", "PBEsol+U single point, 2 runs (12 atoms, spin-polarised): 11 s (64 k-points) and 20 s (240 k-points) on 4 vCPUs (AMD EPYC).", "PBEsol+U relaxation (12 atoms, 64 k-points, spin-polarised, 5 steps): 16 s on 4 vCPUs (AMD EPYC).", "PBEsol+U single point with band energies, 2 runs (12 atoms, 240 k-points, spin-polarised): 13 s (bands at 145 k-points) and 17 s (bands at 21 k-points) on 16 vCPUs (AMD EPYC).", "PBEsol+U DFPT permittivity and Born charges with their ground state (12 atoms, 96 k-points, 192-point k-mesh for the field's response in a reduced basis, 576-point k-mesh for the sum of the electric susceptibility, spin-polarised): 2.5 min on 16 vCPUs (AMD EPYC).", "phono3py and FourPhonon, phonon Boltzmann transport with three-phonon scattering and randomly sampled four-phonon processes, after a fit of force constants to given forces (6 atoms, 2,057 three-phonon q-points): 5.9 min on 16 vCPUs (Intel Xeon).", "Together these used 7.6 vCPU-hours."]}}